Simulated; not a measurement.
{"formula": "FrZnBr3", "space_group": "C2/m", "property": "band gap", "method": {"name": "HSE06, without phonons or spin–orbit coupling, but for the values that name the coupling", "program": "dft"}, "notes": ["The change that spin–orbit coupling makes to the gap is from HSE06 made self-consistent with it.", "The remaining notes are on the crystal's structure and ground state.", "Nearly all the compounds of Fr from which the hull is built are copies of like elements' compounds, so a missing competing phase is likelier than usual."], "values": {"band_gap_eV": 4.84, "gap_type": "direct", "valence_top_at": "Γ", "conduction_bottom_at": "Γ", "least_direct_gap_eV": 4.84, "band_gap_with_spin_orbit_eV": 4.69, "least_direct_gap_with_spin_orbit_eV": 4.69}, "structure": {"cell": {"a": 11.791, "b": 10.193, "c": 5.881, "beta": 89.86}, "sites": [["Fr", "4i", 0.1755, 0, 0.7357], ["Zn", "4g", 0, 0.339, 0], ["Br", "4i", 0.3911, 0, 0.2254], ["Br", "8j", 0.1175, 0.2126, 0.2394]], "relaxed_in": "r²SCAN+rVV10", "starting_structure": "a guess, made by putting other elements into another crystal's structure, with its cell estimated from like compounds, by learned potentials and a fit to DFT's volumes"}, "ground_state": {"method": "r²SCAN+rVV10", "program": "dft", "energy_above_hull_meV_per_atom": 0, "band_gap_eV": 4.15, "band_gap_with_spin_orbit_eV": 4.02, "magnetic_order": "none"}, "notes_on_the_results": {"on_the_method": {"known_error": "In our tests on ten ionic halides to which it gave 4 to 6 eV, HSE06 was 1.1 to 2.6 eV narrower than the measured band gap."}}, "run_times": {"this_property": ["HSE06 single point, 2 runs (10 atoms): 11 s (12 k-points) and 13 s (16 k-points) on 16 vCPUs (Intel Xeon).", "HSE06+SOC single point (10 atoms, 12 k-points): 3.3 min on 32 vCPUs (Intel Xeon).", "Together these used 1.8 vCPU-hours."]}}